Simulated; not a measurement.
{"formula": "Eu3SbO6", "space_group": "R-3", "property": "electric field gradients and quadrupole couplings", "method": {"name": "r²SCAN", "program": "dft", "known_error": "In our tests on 74 crystals, none a known magnet or with a U, 83 quadrupole couplings lay typically 10% from the measured ones, but small ones can be far off, and in four salts with nearly degenerate d orbitals Fe's Mössbauer splittings were mostly 1.6 to 3 times too large."}, "notes": ["The gradients are for atoms at rest. Vzz is the tensor's principal value of largest size. A coupling is the size of eQVzz/h, for the isotope's tabulated quadrupole moment Q (Stone, IAEA, INDC(NDS)-0833, 2021). A site's number counts its element's sites in the structure's order.", "Spin–orbit coupling is left out, which can move the gradients at and beside Eu and Sb. In our tests it moved some heavy elements' by next to nothing, and Bi's in Bi₂Se₃ by over half.", "The gradients are those of the magnetic state, whose order, uneven filling of the orbitals or slight distortion can give a site a gradient or an asymmetry that the structure's symmetry forbids. Where it makes a site's atoms differ, the largest is given. An NQR line leaves out the hyperfine field of that order, which would split it.", "The remaining notes are on the crystal's structure and ground state.", "r²SCAN can make the volume of a compound of divalent Eu 5% too small.", "r²SCAN can choose the wrong magnetic order in a metal."], "caution": "Some of these results are doubtful; see the notes after them.", "structure": {"cell": {"a": 9.769, "c": 11.374}, "sites": [["Eu", "18f", 0.0379, 0.268, 0.2084], ["Sb", "3a", 0, 0, 0], ["Sb", "3b", 0, 0, 0.5], ["O", "18f", 0.0257, 0.1757, 0.8944], ["O", "18f", 0.0288, 0.1879, 0.4058]], "relaxed_in": "r²SCAN", "starting_structure": "a guess, made by putting other elements into another crystal's structure, and relaxing or resizing it with learned potentials"}, "values": {"sites": {"Eu": {"Vzz_1e21_V_per_m2": null}, "Sb1": {"Vzz_1e21_V_per_m2": -1.81, "asymmetry": 0.0, "Vzz_axis": "along c", "isotope": "121Sb", "quadrupole_coupling_size_MHz": 23.7, "highest_NQR_line_MHz": 7.12}, "Sb2": {"Vzz_1e21_V_per_m2": 4.51, "asymmetry": 0.0, "Vzz_axis": "along c", "isotope": "121Sb", "quadrupole_coupling_size_MHz": 59.3, "highest_NQR_line_MHz": 17.8}, "O1": {"Vzz_1e21_V_per_m2": 7.41, "asymmetry": 0.06, "isotope": "17O", "quadrupole_coupling_size_MHz": 4.58, "highest_NQR_line_MHz": 1.37}, "O2": {"Vzz_1e21_V_per_m2": 7.78, "asymmetry": 0.1, "isotope": "17O", "quadrupole_coupling_size_MHz": 4.81, "highest_NQR_line_MHz": 1.44}}}, "ground_state": {"method": "r²SCAN", "program": "dft", "energy_above_hull_meV_per_atom": 2, "magnetic_order": "ferromagnetic"}, "notes_on_the_results": {"notes": ["In 10²¹ V/m², Vzz comes out as −8.6 (asymmetry 0.25) at Eu. That isn't given as a value, since the f shell isn't half full, and this calculation can't be relied on for which of its orbitals are filled.", "By Löwdin's projections, Sb1's p orbital along the axis of Vzz holds 0.59 electrons, and the two across it 0.59 each on average; Sb2's p orbital along the axis of Vzz holds 0.58 electrons, and the two across it 0.59 each on average. These counts move charge from anions to cations, so they compare only between sites with like neighbours, and to about 0.03 electron. In our tests an imbalance of under 0.2 electron followed the gradient poorly.", "At O1 and O2, a coarser mesh of k-points may change the gradient by up to a quarter, or by 0.04 × 10²¹ V/m² where it is small.", "The remaining notes are on the crystal's structure and ground state.", "r²SCAN puts europium's filled 4f states too high, which often closes a gap, and then makes its magnetic order unreliable. In that functional the crystal's electrons nearly fill whole bands, so the real one may well be a semiconductor."]}, "run_times": {"this_property": ["r²SCAN single point with electric field gradients, 2 runs (20 atoms, spin-polarised): 98 s (275 k-points) and 4.0 min (648 k-points) on 16 vCPUs (Intel Xeon).", "r²SCAN single point (20 atoms, 320 k-points, spin-polarised): 2.6 min on 16 vCPUs (Intel Xeon).", "Together these used 2.2 vCPU-hours."]}}